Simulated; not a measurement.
{"formula": "VO2", "space_group": "Pnma", "property": "effective masses", "method": {"name": "r²SCAN+U without spin–orbit coupling or phonons, as the bare bands' conductivity masses, averaged over each edge's carriers at 300 K", "program": "The DFT code and BoltzTraP2 26.3.1"}, "notes": ["A carrier's mass is the harmonic mean over directions.", "The distance to the next band is the least at one k-point, among the states within 0.1 eV of the edge.", "A density-of-states mass is that of one band with both spins which would hold as many carriers.", "The moments are held in their order, which a real crystal may have lost at 300 K. Another order, even of nearly the same energy, can halve or double a heavy mass.", "These masses can depend strongly on the U, and with the same U two codes differed by a quarter in one of our tests. Real carriers in such a crystal may hop as small polarons, which are left out.", "Coordinates of k are in the reciprocal axes of the conventional cell.", "The remaining notes are on the crystal's structure and ground state.", "A real form can lie above another if it is made at high pressure or temperature. DFT can also misrank two forms, as r²SCAN puts rutile above anatase, and hcp Co above bcc.", "r²SCAN+U can choose the wrong magnetic order, or give one to a crystal that really has none.", "A U can give moments to a compound with one d electron that really has none, as it does the metal SrVO₃, and VO₂, whose ions really pair."], "caution": "Some of these results are doubtful; see the notes after them.", "structure": {"cell": {"a": 9.178, "b": 3.014, "c": 4.659}, "sites": [["V", "4c", 0.1357, 0.25, 0.0287], ["O", "4c", 0.2747, 0.25, 0.714], ["O", "4c", 0.4623, 0.25, 0.3032]], "relaxed_in": "r²SCAN+U (U = 1 eV on V)", "starting_structure": "a calculated one from the Alexandria database"}, "values": {"electron_mass_mₑ": 3.0, "electron_masses_by_direction_mₑ": {"along b": 2.0, "along a": 2.3, "along c": 19}, "electron_density_of_states_mass_mₑ": 2.9, "effective_density_of_conduction_states_at_300_K_per_cm3": 1.2e+20, "conduction_bottom_at": "Γ", "distance_to_the_next_conduction_band_of_its_spin_eV": 0.0, "distance_to_the_conduction_bottom_of_the_other_spin_eV": 0.83, "hole_mass_mₑ": 2.7, "hole_masses_by_direction_mₑ": {"along b": 1.4, "along a": 3.1, "along c": 11}, "hole_density_of_states_mass_mₑ": 7.7, "effective_density_of_valence_states_at_300_K_per_cm3": 5.3e+20, "valence_top_at": "near k = (0.38, 0.24, 0.06)", "distance_to_the_next_valence_band_of_its_spin_eV": 0.0, "distance_to_the_valence_top_of_the_other_spin_eV": 1.33}, "ground_state": {"method": "r²SCAN+U", "program": "dft", "energy_above_hull_meV_per_atom": 55, "magnetic_order": "ferromagnetic"}, "notes_on_the_results": {"notes": ["The gap of these bands, 0.91 eV, is well under HSE06's, 2.38, but HSE06 can overstate the gaps of such compounds, so either may be the nearer.", "The remaining notes are on the crystal's structure and ground state.", "The crystal lies 55 meV per atom above another structure of this formula, one from our own calculations in space group P2_1/c.", "Another structure of this formula, a measured one (COD 3000344) in space group P2_1/c, lies 46 meV per atom below the crystal."], "on_the_method": {"known_error": "We have no test on magnets or on bands as narrow as its electrons', whose masses depend strongly on the functional and the U, and whose real carriers often hop as small polarons."}}, "run_times": {"this_property": ["r²SCAN+U single point with band energies, 6 runs (12 atoms, 288 k-points, spin-polarised): from 11 s (bands at 88 k-points) to 19 s (bands at 320 k-points) on 16 vCPUs (AMD EPYC), summing to 99 s.", "r²SCAN+U single point with band energies (12 atoms, 288 k-points, bands at 2 k-points, spin-polarised): 23 s on 4 vCPUs (AMD EPYC).", "BoltzTraP2, band interpolation and Boltzmann transport (12 atoms, 8 bands, 665 irreducible k-points): 42 s on 4 vCPUs (AMD EPYC).", "Together these used 31 vCPU-minutes."]}}